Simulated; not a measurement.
{"molecule": "CuCp(C2Me2)", "what": "How (2-butyne)(cyclopentadienyl)copper ionises, takes up an electron and breaks into ions, in the gas", "formula": "C9H11Cu", "ligands": {"Cp": "cyclopentadienyl", "C2Me2": "2-butyne"}, "about": "Each species is calculated as one molecule in vacuum, in its lowest form found. Molecules are chosen to fill series, and some have never been made.", "series": ["The ions of MCp(C2Me2), in the gas", "The ions of Cu(C2Me2)X, in the gas", "The ions of CuCpL (L neutral), in the gas", "Ions by the loss of Cp from MCp(C2Me2), in the gas", "Ions by the loss of X from Cu(C2Me2)X, in the gas", "Ions by the loss of Cp from CuCpL (L neutral), in the gas", "Ions by the loss of C2Me2 from MCp(C2Me2), in the gas", "Ions by the loss of C2Me2 from Cu(C2Me2)X, in the gas", "Ions by the loss of L from CuCpL (L neutral), in the gas"], "method": {"program": "PySCF 2.15.1, with density fitting. Our own code converges most of its orbitals, by direct minimisation, moves the atoms, and does some of its sums in a faster order.", "structures": "Relaxed in ωB97X-D3(BJ) and def2-TZVP (def2-SVP on C and H past 12 atoms), with core potentials beyond Kr, and with diffuse s and p functions for an anion. Differences of its forces gave the harmonic vibrations. Hirshfeld's charges and spins rest on spherical, spin-restricted Hartree–Fock atoms in their ground configurations, with fractional fillings.", "search": "A neutral's shapes, conformers and spins were searched with the learned potential OrbMol-v2, and then with DFT. Each ion was relaxed in its likely spins, first in def2-SVP, from the neutral's structure, from forms that the potential proposed and, with up to 8 atoms, from stretched and bent ones. It's the lowest form that any start reached, even if its bonds changed. Other isomers weren't searched for, and may lie lower.", "energies": "Differences of single points on those structures, with all electrons and scalar relativity (X2C), in x2c-TZVPPall with diffuse s, p and d functions (on H, x2c-TZVPall with a diffuse s). Each electronic state is the lowest found in ωB97X-D3(BJ), and the other methods start from it. Open shells are unrestricted, and so is a singlet where that was found to lower it. The main method is ωB97M-V, whose VV10 term is added after convergence, and B2GP-PLYP is a double hybrid. Each species has the spin that is lowest in ωB97M-V, unless all three other functionals put another lower. PBE0, and r²SCAN more so, tend to spread a hole or an extra electron too widely, which makes such ions too stable. An anion counts only if it holds its electron, in ωB97M-V and at its own structure, since the energy of one that doesn't depends on the basis.", "shared_terms": "Every method's value includes the same spin–orbit shift, from two-component X2C with Boettger's screening, in a split-valence basis, with 30% exact and 70% non-collinear Slater exchange, whose spin part is scaled where a transition metal's spin would otherwise change. In tests that scaling itself lowered a state by up to 0.14 eV (2% of an ionisation energy), and which states had it isn't recorded. The shift can also miss much of a degenerate level's lowering, which matters most in small radicals of heavy metals. Adiabatic values and thresholds are for 0 K, with the same unscaled zero-point energies. Vertical ones have none. An affinity is positive where the anion lies below the neutral.", "neutrals_whose_search_was_refined_in_PBE0-D3(BJ)_in_dft": ["CuCp(C2Me2)", "Cp", "CuCp", "MeC≡CMe"]}, "checks_against_measurements": ["On 24 measured vertical ionisation energies of transition metals' compounds (d⁰ and d¹⁰ halides and oxides, metallocenes and two carbonyls), ωB97M-V is off by a mean of 0.22 eV (2.3%), which passes the limit of 5% that was set beforehand, as do its trends. It had no case like this one, so this counts as unchecked.", "On 23 measured adiabatic ionisation energies of transition metals' compounds (small oxides, carbonyls, Cp compounds and three monofluorides), ωB97M-V is off by a mean of 0.22 eV (2.9%), which passes the limit of 5% that was set beforehand, as do its trends. It had no case like this one, so this counts as unchecked.", "On 36 measured adiabatic electron affinities of transition metals' compounds (mostly oxides and carbonyls, with only two halides), ωB97M-V is off by a mean of 0.20 eV (9.8%), which passes the limit of 12% that was set beforehand, as do its trends. It had no case like this one, so this counts as unchecked.", "On 14 measured vertical detachment energies (two thirds of them of metal halides' closed-shell anions), ωB97M-V is off by a mean of 0.13 eV (2.7%), but that is too few to judge. It gave no value for 1 more. Its mean signed error is -2.0%, and its largest is 0.22 eV. Its differences between related molecules are 17% off, and 5 of the 5 that are clearly not zero have the right sign. The other methods' mean errors are PBE0-D3(BJ) 11.1% on 14, r²SCAN-D4 15.0% on 14, B2GP-PLYP-D3(BJ) 5.4% on 14, CCSD(T) 1.2% on 14.", "On 16 measured thresholds of dissociative ionisation (of halomethanes, three hydrides and three carbonyls), ωB97M-V is off by a mean of 0.25 eV (2.1%), which passes the limit of 3% that was set beforehand, as do its trends. It had no case like this one, so this counts as unchecked.", "Vertical affinities and the other thresholds have no check of their own."], "check_of_the_search": "120 of these molecules, of up to 25 atoms, were drawn at random and calculated again from other starts, with twice the search. Of 63 main-group ones, 59 kept their ionisation energies and adiabatic affinity within 0.05 eV (about 0.5% of an ionisation energy), and in 1 a value changed by over 0.2 eV or only one search found the ion. Of 57 with a transition metal, 54 kept their ionisation energies and adiabatic affinity within 0.05 eV (about 0.5% of an ionisation energy), and in none a value changed by over 0.2 eV or only one search found the ion.", "check_in_a_second_code": "Psi4 1.11 repeated ωB97M-V's single points for 56 small molecules drawn at random, from its own first guess and with no search for the electronic state. Of 99 adiabatic ionisation energies and affinities, 88 agree within 0.02 eV (about 0.2% of an ionisation energy, or 1% of an affinity), and 9 differ by over 0.1 eV. In 8 of those Psi4's total energies are the higher, as they would be if it stopped in a higher state. The median difference is 0.3 meV. ", "doubts": ["Some of these results are doubtful; see the notes after them."], "ionisation": {"vertical_ionisation_energy": {"eV": {"ωB97M-V": 7.03, "PBE0-D3(BJ)": 6.9, "r²SCAN-D4": 6.77, "B2GP-PLYP-D3(BJ)": 7.04}, "agreement": "They agree on its sign, and span 0.27 eV (4% of ωB97M-V's).", "of_which_eV": {"spin–orbit": 0.0}}, "adiabatic_ionisation_energy": {"eV": {"ωB97M-V": 6.9, "PBE0-D3(BJ)": 6.82, "r²SCAN-D4": 6.73, "B2GP-PLYP-D3(BJ)": 6.99}, "agreement": "They agree on its sign, and span 0.26 eV (4% of ωB97M-V's).", "of_which_eV": {"zero-point": -0.03, "spin–orbit": 0.0}}, "the_ion's_relaxation_from_the_neutral's_structure_in_ωB97M-V_eV": -0.11, "the_orbital_that_is_emptied_in_ωB97M-V": {"percent_on": {"C 2p": 74, "Cu 3d": 24}, "rms_radius_Å": 1.9, "without_that_electron_it_is_a": "doublet"}}, "attachment": {"adiabatic_electron_affinity": {"eV": {"ωB97M-V": -0.06, "PBE0-D3(BJ)": 0.06, "r²SCAN-D4": 0.07, "B2GP-PLYP-D3(BJ)": -0.12}, "agreement": "They disagree on its sign, and span 0.19 eV (317% of ωB97M-V's).", "of_which_eV": {"zero-point": 0.1, "spin–orbit": 0.0}}, "anion's_vertical_detachment_energy": {"eV": {"ωB97M-V": 2.1, "PBE0-D3(BJ)": 2.11, "r²SCAN-D4": 2.09, "B2GP-PLYP-D3(BJ)": 1.96}, "agreement": "They agree on its sign, and span 0.15 eV (7% of ωB97M-V's).", "of_which_eV": {"spin–orbit": 0.0}}, "the_extra_electron's_orbital_in_the_relaxed_anion_in_ωB97M-V": {"percent_on": {"C 2p": 63, "Cu 4s": 17, "C 2s": 8, "H 1s": 7, "beyond the free atoms' filled and partly filled shells": 4}, "rms_radius_Å": 2.0, "without_that_electron_it_is_a": "singlet"}, "notes": ["At the neutral's structure, CuCp(C2Me2)⁻ isn't bound in these calculations, so no vertical affinity is given.", "In ωB97M-V the anion lies above the neutral and a free electron, so it's at best metastable.", "With its dipole of 3.8 D in ωB97M-V, the neutral may hold an electron very weakly at its own structure, farther out than these bases reach."]}, "breaking": {"a_threshold_is": "The least energy that an electron has to bring, for two parts at rest in their lowest forms. An ion can appear later than that, since no barrier or rate of breaking is calculated, and attachment happens only at the molecule's resonances, which aren't calculated either. A negative threshold means that the step gives out energy. To break a bond into neutrals or an ion pair, an electron usually has to excite the molecule first, which can take several eV more than the energy given. Only the breaks that are listed were calculated, and another, such as one within a ligand or the loss of H2 or HX, may need less.", "breaks": [{"parts": [{"species": "Cu(C2Me2)", "name": "(2-butyne)copper", "spins": {"Cu(C2Me2)": "doublet", "Cu(C2Me2)⁺": "singlet", "Cu(C2Me2)⁻": "singlet"}, "in_ωB97M-V_eV": {"adiabatic ionisation energy": 5.59, "adiabatic electron affinity, to Cu(C2Me2)⁻ (as loosely held pieces)": 0.84}, "notes": ["Cu(C2Me2)⁻ has 2 stretched or broken Cu–C bonds (5.42, 6.62 Å). Without the long bonds, its pieces are Cu (Hirshfeld charge -0.89) and C4H6 (Hirshfeld charge -0.11).", "In the search's def2-SVP, the lowest form with the neutral's bonds is a triplet 0.7 eV higher, which may not be a minimum."]}, {"species": "Cp", "name": "cyclopentadienyl radical", "spins": {"Cp": "doublet", "Cp⁺": "triplet", "Cp⁻": "singlet"}, "in_ωB97M-V_eV": {"adiabatic ionisation energy": 8.32, "adiabatic electron affinity": 1.78}}], "thresholds": [{"bond dissociation energy at 0 K": "CuCp(C2Me2) → Cu(C2Me2) + Cp", "eV": {"ωB97M-V": 3.54, "PBE0-D3(BJ)": 3.46, "r²SCAN-D4": 3.63, "B2GP-PLYP-D3(BJ)": 3.75}, "agreement": "They agree on its sign, and span 0.29 eV (8% of ωB97M-V's).", "of_which_eV": {"zero-point": -0.16, "spin–orbit": 0.0}}, {"dissociative ionisation": "e⁻ + CuCp(C2Me2) → Cu(C2Me2)⁺ + Cp + 2 e⁻", "eV": {"ωB97M-V": 9.13, "PBE0-D3(BJ)": 9.16, "r²SCAN-D4": 9.51, "B2GP-PLYP-D3(BJ)": 9.42}, "agreement": "They agree on its sign, and span 0.38 eV (4% of ωB97M-V's).", "of_which_eV": {"zero-point": -0.14, "spin–orbit": 0.0}, "dissociation_energy_of_CuCp(C2Me2)⁺_into_these_in_ωB97M-V_eV": 2.23}, {"dissociative ionisation": "e⁻ + CuCp(C2Me2) → Cu(C2Me2) + Cp⁺ + 2 e⁻", "eV": {"ωB97M-V": 11.85, "PBE0-D3(BJ)": 11.71, "r²SCAN-D4": 11.82, "B2GP-PLYP-D3(BJ)": 11.93}, "agreement": "They agree on its sign, and span 0.22 eV (2% of ωB97M-V's).", "of_which_eV": {"zero-point": -0.08, "spin–orbit": 0.0}, "dissociation_energy_of_CuCp(C2Me2)⁺_into_these_in_ωB97M-V_eV": 4.96}, {"dissociative attachment": "e⁻ + CuCp(C2Me2) → Cu(C2Me2)⁻ (as loosely held pieces) + Cp", "eV": {"ωB97M-V": 2.7, "PBE0-D3(BJ)": 2.64, "r²SCAN-D4": 2.94, "B2GP-PLYP-D3(BJ)": 2.97}, "agreement": "They agree on its sign, and span 0.33 eV (12% of ωB97M-V's).", "of_which_eV": {"zero-point": -0.17, "spin–orbit": 0.0}, "dissociation_energy_of_CuCp(C2Me2)⁻_into_these_in_ωB97M-V_eV": 2.64}, {"dissociative attachment": "e⁻ + CuCp(C2Me2) → Cu(C2Me2) + Cp⁻", "eV": {"ωB97M-V": 1.75, "PBE0-D3(BJ)": 1.73, "r²SCAN-D4": 1.94, "B2GP-PLYP-D3(BJ)": 1.91}, "agreement": "They agree on its sign, and span 0.21 eV (12% of ωB97M-V's).", "of_which_eV": {"zero-point": -0.15, "spin–orbit": 0.0}, "dissociation_energy_of_CuCp(C2Me2)⁻_into_these_in_ωB97M-V_eV": 1.69}, {"ion pair": "e⁻ + CuCp(C2Me2) → Cu(C2Me2)⁺ + Cp⁻ + e⁻", "eV": {"ωB97M-V": 7.35, "PBE0-D3(BJ)": 7.43, "r²SCAN-D4": 7.82, "B2GP-PLYP-D3(BJ)": 7.58}, "agreement": "They agree on its sign, and span 0.47 eV (6% of ωB97M-V's).", "of_which_eV": {"zero-point": -0.14, "spin–orbit": 0.0}}]}, {"parts": [{"species": "CuCp", "name": "(cyclopentadienyl)copper", "spins": {"CuCp": "singlet", "CuCp⁺": "doublet", "CuCp⁻": "doublet"}, "in_ωB97M-V_eV": {"adiabatic ionisation energy": 7.52, "adiabatic electron affinity": 0.72}}, {"species": "MeC≡CMe", "name": "2-butyne", "spins": {"MeC≡CMe": "singlet", "MeC≡CMe⁺": "doublet"}, "in_ωB97M-V_eV": {"adiabatic ionisation energy": 9.22}, "notes": ["No form of MeC≡CMe⁻ was found that holds its electron and lies less than 1 eV above MeC≡CMe, in ωB97X-D3(BJ) and without zero-point energy."]}], "thresholds": [{"bond dissociation energy at 0 K": "CuCp(C2Me2) → CuCp + MeC≡CMe", "eV": {"ωB97M-V": 1.57, "PBE0-D3(BJ)": 1.75, "r²SCAN-D4": 2.14, "B2GP-PLYP-D3(BJ)": 1.82}, "agreement": "They agree on its sign, and span 0.57 eV (36% of ωB97M-V's).", "of_which_eV": {"zero-point": -0.05, "spin–orbit": 0.0}}, {"dissociative ionisation": "e⁻ + CuCp(C2Me2) → CuCp⁺ + MeC≡CMe + 2 e⁻", "eV": {"ωB97M-V": 9.08, "PBE0-D3(BJ)": 9.19, "r²SCAN-D4": 9.48, "B2GP-PLYP-D3(BJ)": 9.42}, "agreement": "They agree on its sign, and span 0.40 eV (4% of ωB97M-V's).", "of_which_eV": {"zero-point": -0.12, "spin–orbit": 0.0}, "dissociation_energy_of_CuCp(C2Me2)⁺_into_these_in_ωB97M-V_eV": 2.19}, {"dissociative ionisation": "e⁻ + CuCp(C2Me2) → CuCp + MeC≡CMe⁺ + 2 e⁻", "eV": {"ωB97M-V": 10.79, "PBE0-D3(BJ)": 10.87, "r²SCAN-D4": 11.12, "B2GP-PLYP-D3(BJ)": 11.18}, "agreement": "They agree on its sign, and span 0.39 eV (4% of ωB97M-V's).", "of_which_eV": {"zero-point": -0.16, "spin–orbit": 0.0}, "dissociation_energy_of_CuCp(C2Me2)⁺_into_these_in_ωB97M-V_eV": 3.89}, {"dissociative attachment": "e⁻ + CuCp(C2Me2) → CuCp⁻ + MeC≡CMe", "eV": {"ωB97M-V": 0.85, "PBE0-D3(BJ)": 0.88, "r²SCAN-D4": 1.07, "B2GP-PLYP-D3(BJ)": 1.03}, "agreement": "They agree on its sign, and span 0.22 eV (26% of ωB97M-V's).", "of_which_eV": {"zero-point": -0.1, "spin–orbit": 0.0}, "dissociation_energy_of_CuCp(C2Me2)⁻_into_these_in_ωB97M-V_eV": 0.78}, {"ion pair": "e⁻ + CuCp(C2Me2) → CuCp⁻ + MeC≡CMe⁺ + e⁻", "eV": {"ωB97M-V": 10.07, "PBE0-D3(BJ)": 9.99, "r²SCAN-D4": 10.06, "B2GP-PLYP-D3(BJ)": 10.39}, "agreement": "They agree on its sign, and span 0.40 eV (4% of ωB97M-V's).", "of_which_eV": {"zero-point": -0.21, "spin–orbit": 0.0}}]}], "notes": ["In ωB97M-V the lowest dissociative ionisation here is e⁻ + CuCp(C2Me2) → CuCp⁺ + MeC≡CMe + 2 e⁻, at 9.08 eV. Another is lower in PBE0-D3(BJ).", "In ωB97M-V the lowest dissociative attachment here is e⁻ + CuCp(C2Me2) → CuCp⁻ + MeC≡CMe, at 0.85 eV. It's the lowest in the other methods too."]}, "structures": [{"species": "CuCp(C2Me2)", "spin": "singlet", "in_ωB97X-D3(BJ)": {"parts": [{"part": "Cu", "count": 1, "Hirshfeld_charge_e": 0.4}, {"part": "Cp", "count": 1, "distances_Å": {"Cu–C": [2.208, 2.212, 2.223, 2.232, 2.236]}, "Hirshfeld_charge_e": -0.43}, {"part": "C2Me2", "count": 1, "distances_Å": {"Cu–C": [2.004, 2.004]}, "Hirshfeld_charge_e": 0.02}], "angles_degrees": {"C2Me2–Cu–Cp": [179]}, "zero_point_energy_eV": 4.622, "atoms_Å": "Cu 0.000 0.000 0.000; C -1.799 -1.118 -0.640; C -0.650 -1.788 -1.166; C 0.013 -0.896 -2.049; C -0.717 0.333 -2.062; C -1.853 0.183 -1.214; H -2.532 -1.548 0.043; H -0.351 -2.814 -0.945; H 0.916 -1.111 -2.622; H -0.479 1.210 -2.664; H -2.624 0.933 -1.035; C 0.489 -0.690 2.950; C 0.819 0.198 1.818; C 1.291 1.082 1.086; C 2.045 2.226 0.536; H 1.061 -0.397 3.845; H 0.728 -1.735 2.704; H -0.584 -0.637 3.183; H 2.694 2.664 1.310; H 2.671 1.904 -0.310; H 1.358 3.002 0.170"}}, {"species": "CuCp(C2Me2)⁺", "spin": "doublet", "⟨S²⟩_in_ωB97M-V": 0.76, "starts_relaxed": {"by the learned potential": 26, "by DFT": 3}, "in_ωB97X-D3(BJ)": {"parts": [{"part": "Cu", "count": 1, "Hirshfeld_charge_e": 0.52, "Hirshfeld_spin": 0.25}, {"part": "Cp", "count": 1, "distances_Å": {"Cu–C": [2.227, 2.231, 2.231, 2.239, 2.246]}, "Hirshfeld_charge_e": 0.23, "Hirshfeld_spin": 0.72}, {"part": "C2Me2", "count": 1, "distances_Å": {"Cu–C": [2.055, 2.056]}, "Hirshfeld_charge_e": 0.25, "Hirshfeld_spin": 0.04}], "angles_degrees": {"C2Me2–Cu–Cp": [180]}, "zero_point_energy_eV": 4.594, "atoms_Å": "Cu 0.000 0.000 0.000; C -1.917 -0.920 -0.677; C -0.885 -1.785 -1.020; C -0.015 -1.081 -1.947; C -0.543 0.234 -2.167; C -1.705 0.351 -1.395; H -2.756 -1.134 -0.013; H -0.755 -2.814 -0.685; H 0.885 -1.493 -2.408; H -0.126 0.988 -2.834; H -2.363 1.220 -1.338; C 0.760 -0.890 2.839; C 0.927 0.173 1.827; C 1.217 1.176 1.166; C 1.729 2.455 0.634; H 1.319 -0.605 3.743; H 1.153 -1.849 2.472; H -0.298 -1.017 3.107; H 2.343 2.937 1.410; H 2.354 2.290 -0.255; H 0.904 3.132 0.370"}}, {"species": "CuCp(C2Me2)⁻", "spin": "doublet", "⟨S²⟩_in_ωB97M-V": 0.76, "starts_relaxed": {"by the learned potential": 22, "by DFT": 3}, "in_ωB97X-D3(BJ)": {"parts": [{"part": "Cu", "count": 1, "Hirshfeld_charge_e": 0.32, "Hirshfeld_spin": 0.07}, {"part": "Cp", "count": 1, "distances_Å": {"Cu–C": [2.174, 2.185, 2.631, 2.646, 2.882]}, "Hirshfeld_charge_e": -0.71, "Hirshfeld_spin": 0.02}, {"part": "C2Me2", "count": 1, "distances_Å": {"Cu–C": [1.957, 2.792]}, "Hirshfeld_charge_e": -0.6, "Hirshfeld_spin": 0.9}], "angles_degrees": {"C2Me2–Cu–Cp": [141]}, "zero_point_energy_eV": 4.525, "atoms_Å": "Cu 0.000 0.000 0.000; C -1.984 -1.774 -1.106; C -0.652 -2.185 -1.344; C 0.058 -1.082 -1.897; C -0.859 0.019 -1.997; C -2.119 -0.424 -1.502; H -2.767 -2.385 -0.647; H -0.231 -3.170 -1.127; H 1.081 -1.103 -2.281; H -0.657 0.982 -2.474; H -3.024 0.184 -1.429; C -1.466 -0.961 2.856; C -0.316 -0.015 2.774; C 0.431 0.521 1.836; C 1.567 1.491 2.115; H -2.345 -0.491 3.334; H -1.214 -1.857 3.451; H -1.770 -1.300 1.846; H 1.696 1.696 3.195; H 2.522 1.098 1.722; H 1.395 2.453 1.600"}}], "notes_on_the_results": {"doubts": ["CuCp⁻ keeps 1 imaginary mode, of up to 67i cm⁻¹, which pushing the atoms that way didn't remove."]}, "run_times": ["ωB97X-D3(BJ) relaxations of a neutral species, with its vibrations, and its single points in four functionals and with spin–orbit coupling, and its ions at that structure, its Hartree–Fock orbitals and its dipole in small fields, in PySCF, 2 runs (11 to 21 atoms): 721 to 1,277 s each on 8 vCPUs (AMD EPYC).", "search over the ions' shapes, conformers and spins, with the learned potential OrbMol-v2, 5 runs (10 to 21 atoms): 26 to 108 s each on 4 vCPUs (AMD EPYC, Intel Xeon).", "ωB97X-D3(BJ) relaxations of a cation, with its vibrations, and its single points in four functionals and with spin–orbit coupling, in PySCF, 2 runs (11 to 21 atoms): 880 to 2,407 s each on 8 vCPUs (AMD EPYC, Intel Xeon).", "ωB97X-D3(BJ) relaxations of an anion, with its vibrations, and its single points in four functionals and with spin–orbit coupling, in PySCF, 2 runs (11 to 21 atoms): 577 to 3,885 s each on 8 vCPUs (AMD EPYC).", "search over shapes, conformers and spins, with the learned potential OrbMol-v2 (11 atoms): 30 s on 4 vCPUs (AMD EPYC).", "ωB97X-D3(BJ) relaxations of a neutral species, with its vibrations, and its single points in four functionals and with spin–orbit coupling, and its ions at that structure, its Hartree–Fock orbitals and its dipole in small fields, in PySCF, 3 runs (10 to 11 atoms): 196 to 922 s each on 4 vCPUs (AMD EPYC).", "ωB97X-D3(BJ) relaxations of a cation, with its vibrations, and its single points in four functionals and with spin–orbit coupling, in PySCF, 3 runs (10 to 11 atoms): 349 to 668 s each on 4 vCPUs (AMD EPYC).", "ωB97X-D3(BJ) relaxations of an anion, with its vibrations, and its single points in four functionals and with spin–orbit coupling, in PySCF, 2 runs (10 to 11 atoms): 441 to 1,385 s each on 4 vCPUs (AMD EPYC).", "ωB97X-D3(BJ) relaxations of an anion, in PySCF (10 atoms): 78 s on 4 vCPUs (AMD EPYC)."]}